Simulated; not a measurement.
{"formula": "Cd2Ge3O8", "space_group": "C2/m", "property": "elastic stiffness", "method": {"name": "r²SCAN, from the stresses under strains of about 1% with the atoms relaxed, at 0 K", "program": "dft", "known_error": "In our tests of r²SCAN on semiconductors and insulators without moments, the bulk modulus was typically 6% from the measured one (167 crystals), and the shear modulus 4%, mostly too high (57)."}, "notes": ["The constants are the independent ones, in Voigt's notation, with x along a and y in the plane of a and b.", "The first three moduli are a polycrystal's, as Hill's means of Reuss's and Voigt's bounds, and they give the sound speeds and the Debye temperature. The hydrostatic bulk modulus is a single crystal's, in the limit of zero pressure. The minimum conductivity is Cahill's estimate of what vibrations alone would carry in the same solid fully disordered, at high temperature, and isn't the crystal's.", "An elastically stable crystal can still have unstable vibrations.", "The remaining notes are on the crystal's structure and ground state.", "The gap of an oxide of Zn, Cd, In or tetravalent Sn in r²SCAN is often half the real one."], "caution": "Some of these results are doubtful; see the notes after them.", "structure": {"cell": {"a": 10.869, "b": 5.842, "c": 4.934, "beta": 109.43}, "sites": [["Cd", "4i", 0.2787, 0, 0.8394], ["Ge", "2a", 0, 0, 0], ["Ge", "4h", 0, 0.2628, 0.5], ["O", "4i", 0.0975, 0, 0.4017], ["O", "4i", 0.395, 0, 0.5476], ["O", "8j", 0.1008, 0.2213, 0.8884]], "relaxed_in": "r²SCAN", "starting_structure": "a calculated one from the Alexandria database"}, "values": {"bulk_modulus_GPa": 165, "shear_modulus_GPa": 55.7, "young_modulus_GPa": 150, "poisson_ratio": 0.35, "elastically_stable": true, "elastic_constants_GPa": {"C11": 248, "C12": 80.1, "C13": 126, "C22": 299, "C23": 136, "C33": 275, "C44": 83.0, "C55": 58.0, "C66": 26.3, "C15": 8.9, "C25": -5.0, "C35": -47.9, "C46": -13.1}, "density_g_per_cm3": 6.41, "hydrostatic_bulk_modulus_GPa": 163, "bulk_modulus_bounds_GPa": [163, 167], "shear_modulus_bounds_GPa": [46.0, 65.4], "universal_anisotropy_index": 2.1, "bulk_over_shear_modulus": 2.96, "young_moduli_along_x_y_z_GPa": [171, 225, 135], "linear_compressibilities_along_x_y_z_per_TPa": [2.46, 1.89, 1.8], "longitudinal_sound_speed_km_per_s": 6.11, "transverse_sound_speed_km_per_s": 2.95, "mean_sound_speed_km_per_s": 3.31, "debye_temperature_K": 439, "minimum_lattice_thermal_conductivity_W_per_m_K": 1.3}, "ground_state": {"method": "r²SCAN", "program": "dft", "energy_above_hull_meV_per_atom": 0, "magnetic_order": "none"}, "notes_on_the_results": {"notes": ["The crystal is so anisotropic that its polycrystal's shear modulus, and what follows from that, is only a rough guide."]}, "run_times": {"this_property": ["r²SCAN relaxation in a fixed cell for the elastic constants, 9 runs (13 atoms, 135 k-points): from 6 s (4 steps) to 36 s (5 steps) on 16 vCPUs, summing to 2.0 min."]}}